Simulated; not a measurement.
{"formula": "Mg2SnSiP4", "space_group": "I-4", "property": "phonon spectrum", "method": {"name": "harmonic phonons by finite displacements in r²SCAN", "program": "The DFT code for the forces and phonopy 4.13 for the interpolation, with our own scripts for the force constants and sums", "known_error": "In our tests of r²SCAN on insulators without moments, the highest optical frequency at Γ, without any longitudinal shift, was typically 1.3% from the measured one (91 crystals) and the entropy at 298 K 1.2% (62), with nine in ten within about 6 and 4%, but one soft polar mode was 30% too low."}, "notes": ["The force constants are from frozen waves at 4 distinct wavevectors, on a superlattice that is at least 11 Å across.", "The LO–TO splitting is from Born charges and ε∞ found by perturbation theory with r²SCAN.", "The optical frequencies at Γ are without the shift of the longitudinal modes.", "The sums over the modes are given whether or not the crystal survives to each temperature, and leave out anharmonicity and thermal expansion.", "An instability between the calculated wavevectors could be missed, as could a weak one to a uniform strain.", "The Debye temperature is that of a Debye spectrum with the same mean frequency, and can lie far from the usual one, which rests on the sound waves.", "The dispersion's lines are in the reciprocal axes of the conventional cell, and run from Γ up to the wave that doubles the primitive cell. A point with * is interpolated, which is least sure for the lowest branches, and can make a real mode imaginary. At ζ = 0 the longitudinal modes have their shift for that direction.", "Wavevectors q are in the reciprocal axes of the conventional cell.", "The values leave out spin–orbit coupling.", "The remaining notes are on the crystal's structure and ground state.", "The gap in r²SCAN is typically 20 to 30% too narrow, by our tests."], "values": {"has_imaginary_modes": false, "highest_frequency_cm-1": 488, "optical_frequencies_at_gamma_cm-1": [110, 110, 124, 161, 161, 173, 274, 281, 281, 295, 303, 327, 327, 337, 352, 352, 359, 378, 450, 461, 461], "highest_longitudinal_frequency_at_gamma_cm-1": 488, "frequencies_at_zone_boundary_cm-1": {"q = (1/2, 0, 1/2)": [70, 85, 96, 110, 129, 141, 158, 179, 188, 211, 245, 262, 294, 310, 328, 335, 346, 348, 364, 371, 388, 446, 473, 478], "q = (1/2, 1/2, 0)": [71, 74, 75, 98, 108, 118, 140, 151, 223, 231, 275, 292, 304, 317, 325, 330, 342, 343, 356, 371, 376, 457, 464, 474], "q = (0, 0, 1)": [79, 79, 93, 100, 100, 131, 131, 140, 161, 200, 302, 302, 322, 325, 326, 326, 341, 348, 356, 356, 390, 470, 470, 470]}, "dispersion_cm-1": {"(ζ, 0, 0)": {"ζ = 0": [0, 0, 0, 110, 111, 124, 161, 161, 173, 274, 281, 286, 295, 303, 327, 329, 337, 352, 359, 372, 378, 450, 461, 488], "ζ = 1/4*": [49, 52, 75, 116, 118, 126, 152, 160, 179, 250, 268, 280, 293, 307, 321, 334, 343, 352, 358, 374, 381, 447, 465, 485], "ζ = 1/2*": [79, 83, 87, 108, 132, 145, 152, 176, 189, 213, 243, 269, 288, 313, 329, 335, 346, 349, 363, 371, 387, 446, 471, 479], "ζ = 3/4*": [80, 85, 92, 107, 121, 131, 136, 154, 178, 208, 266, 291, 299, 318, 334, 339, 342, 349, 359, 365, 389, 457, 473, 473], "ζ = 1": [79, 79, 93, 100, 100, 131, 131, 140, 161, 200, 302, 302, 322, 325, 326, 326, 341, 348, 356, 356, 390, 470, 470, 470]}, "(ζ, ζ, 0)": {"ζ = 0": [0, 0, 0, 110, 111, 124, 161, 161, 173, 274, 281, 286, 295, 303, 327, 329, 337, 352, 359, 372, 378, 450, 461, 488], "ζ = 1/8*": [33, 40, 58, 110, 120, 122, 153, 160, 178, 259, 276, 286, 293, 306, 325, 328, 343, 352, 357, 375, 378, 449, 463, 485], "ζ = 1/4*": [59, 72, 92, 108, 116, 125, 152, 163, 173, 247, 265, 285, 289, 312, 324, 329, 345, 351, 361, 370, 382, 450, 466, 479], "ζ = 3/8*": [71, 79, 85, 107, 113, 122, 135, 155, 198, 248, 266, 290, 291, 318, 326, 332, 339, 349, 362, 368, 378, 453, 468, 474], "ζ = 1/2": [71, 74, 75, 98, 108, 118, 140, 151, 223, 231, 275, 292, 304, 317, 325, 330, 342, 343, 356, 371, 376, 457, 464, 474]}, "(0, 0, ζ)": {"ζ = 0": [0, 0, 0, 110, 110, 126, 161, 161, 173, 274, 281, 281, 300, 303, 327, 327, 352, 352, 354, 359, 379, 461, 461, 473], "ζ = 1/4*": [25, 25, 43, 110, 110, 124, 156, 156, 169, 268, 285, 285, 301, 305, 327, 327, 352, 353, 353, 360, 380, 462, 462, 473], "ζ = 1/2*": [50, 50, 80, 106, 106, 121, 146, 146, 159, 247, 293, 293, 307, 311, 327, 327, 349, 354, 354, 360, 383, 465, 465, 471], "ζ = 3/4*": [70, 70, 94, 102, 102, 134, 136, 136, 152, 219, 300, 300, 317, 320, 327, 327, 344, 353, 355, 355, 388, 469, 469, 470], "ζ = 1": [79, 79, 93, 100, 100, 131, 131, 140, 161, 200, 302, 302, 322, 325, 326, 326, 341, 348, 356, 356, 390, 470, 470, 470]}}, "density_of_states": {"bin_width_cm-1": 25, "percent_of_modes": [0, 1, 5, 7, 9, 7, 6, 2, 2, 4, 5, 5, 7, 14, 10, 4, 0, 1, 8, 3]}, "mean_frequency_cm-1": 264, "mean_frequency_by_element_cm-1": {"Mg": 246, "Sn": 136, "Si": 348, "P": 283}, "debye_temperature_of_the_mean_frequency_K": 506, "widest_gap_cm-1": 56, "branch_groups": [{"branches": 21, "range_cm-1": [0, 390], "kinetic_energy_percent": {"P": 51, "Mg": 28, "Sn": 14}}, {"branches": 3, "range_cm-1": [446, 488], "kinetic_energy_percent": {"Si": 57, "P": 42}}], "zero_point_energy_meV_per_atom": 49.0, "vibrational_free_energy_meV_per_atom": {"50 K": 49, "100 K": 46, "200 K": 34, "298 K": 13, "600 K": -92, "1000 K": -289}, "vibrational_entropy_J_per_K_mol_atoms": {"50 K": 2.0, "100 K": 6.8, "200 K": 16.8, "298 K": 24.7, "600 K": 40.8, "1000 K": 53.2}, "isochoric_heat_capacity_J_per_K_mol_atoms": {"50 K": 4.2, "100 K": 10.3, "200 K": 18.2, "298 K": 21.4, "600 K": 24.0, "1000 K": 24.6}, "isochoric_specific_heat_at_298_K_J_per_g_K": 0.536, "mean_on_site_force_constant_N_per_m": {"Mg": 101, "Sn": 189, "Si": 235, "P": 171}, "rms_displacement_along_one_axis_at_298_K_Å": {"Mg": 0.108, "Sn": 0.09, "Si": 0.086, "P": 0.093}, "rms_displacement_along_one_axis_at_0_K_Å": {"Mg": 0.06, "Sn": 0.038, "Si": 0.049, "P": 0.051}, "rms_displacement_by_axis_at_298_K_Å": {"Mg": {"c": 0.114, "perpendicular to c": 0.104}, "Sn": {"c": 0.089, "perpendicular to c": 0.091}, "Si": {"c": 0.084, "perpendicular to c": 0.086}, "P": {"c": 0.096, "perpendicular to c": 0.091}}}, "structure": {"cell": {"a": 5.8, "c": 10.888}, "sites": [["Mg", "2a", 0, 0, 0], ["Mg", "2c", 0, 0.5, 0.25], ["Sn", "2b", 0, 0, 0.5], ["Si", "2d", 0, 0.5, 0.75], ["P", "8g", 0.2287, 0.273, 0.8661]], "relaxed_in": "r²SCAN", "starting_structure": "a calculated one from the Open Quantum Materials Database"}, "ground_state": {"method": "r²SCAN", "program": "dft", "energy_above_hull_meV_per_atom": 4, "magnetic_order": "none"}, "notes_on_the_results": {"notes": ["The zone's boundary is listed only where a wave doubles the cell. The softest mode there has 59% of its kinetic energy on Sn and 29% on P."]}, "run_times": {"this_property": ["r²SCAN single point, 15 runs (8 atoms, 128 k-points): 12 to 20 s each on 4 vCPUs (AMD EPYC), summing to 3.8 min.", "r²SCAN single point, 44 runs (16 atoms, 64 k-points): 9 to 33 s each on 16 vCPUs, summing to 9.9 min.", "r²SCAN DFPT permittivity and Born charges with their ground state (8 atoms, 75 k-points, further k-points of its own for the field's response): 15 s on 16 vCPUs (AMD EPYC).", "phonopy, phonon spectrum and thermal properties from given force constants (8 atoms): 2 s on 4 vCPUs (Intel Xeon).", "phonopy, phonon density of states from given force constants (8 atoms): 1 s on 4 vCPUs (Intel Xeon).", "phonopy, phonon dispersion from given force constants (8 atoms): 1 s on 4 vCPUs (Intel Xeon).", "Together these used 3.0 vCPU-hours."]}}